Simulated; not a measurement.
{"formula": "CoF2", "space_group": "P4_2/mnm", "property": "vacancy", "of": {"defect": "F vacancy", "charge": 0}, "method": {"name": "r²SCAN+U (U = 2.3 eV on Co) supercell, relaxed in a fixed cell", "program": "dft", "known_error": ""}, "notes": ["It is in an antiferromagnetic supercell of 96 atoms that repeats every 11.3 Å.", "With a U, the energy of elemental F has a shift that is fitted to measured formation enthalpies.", "In the compound the chemical potential of F is at most its element's, and wherever it is lower, the vacancy costs less by as much.", "Only the neutral defect was calculated, though in a crystal with a gap a charged one may cost less.", "The remaining notes are on the crystal's structure and ground state.", "In our tests on five chlorides and bromides, the gap in r²SCAN with a U was up to 1.5 eV too narrow. We have tested no fluoride, whose gap may be several eV too narrow.", "r²SCAN+U can choose the wrong magnetic order, or give one to a crystal that really has none."], "structure": {"cell": {"a": 4.69, "c": 3.189}, "sites": [["Co", "2a", 0, 0, 0], ["F", "4f", 0.3043, 0.3043, 0]], "relaxed_in": "r²SCAN+U (U = 2.3 eV on Co)", "starting_structure": "a measured one from the Crystallography Open Database"}, "values": {"formation_energy_with_its_atom_put_in_its_element_eV": 5.87, "element_as": "F₂'s fitted energy", "change_of_net_moment_muB": 1.0}, "ground_state": {"method": "r²SCAN+U", "program": "dft", "energy_above_hull_meV_per_atom": 0, "magnetic_order": "antiferromagnetic"}, "notes_on_the_results": {"notes": ["Relaxing moves the nearest atoms: 3 Co by 0.11 Å inwards on average.", "The crystal's gap in r²SCAN+U is 3.83 eV, and the vacancy leaves 1.0 electrons in it, about 2.0 eV above the valence band, and 1.0 empty states in it, about 3.5 eV above the valence band. Further empty levels lie down to about 0.2 eV under the conduction band, and further filled levels lie up to about 0.2 eV above the valence band.", "Taken as a simple anion's, the vacancy frees one electron. A U can hold it on single atoms, so relaxations were started with it on chosen atoms, and with none chosen. In the lowest, no single atom with a U takes up much of it. Of the three starts, two ended in that state. The start on 1 Co at 2.0 Å ended with it on no single atom with a U, 0.31 eV higher. Other placements may be lower.", "A learned potential (PET-OMat) gave DFT its first guess, and found no other low minimum by pushing the atoms around this vacancy."]}, "run_times": {"this_property": ["The learned potential PET-OMat, relaxations of a supercell with a vacancy (95 atoms, 1 defect position): 35 s on 16 vCPUs (AMD EPYC).", "r²SCAN+U relaxation in a fixed cell, 4 runs (4 k-points, spin-polarised): from 67 s (96 atoms, 4 steps) to 2.9 min (95 atoms, 7 steps) on 16 vCPUs (AMD EPYC), summing to 7.5 min.", "r²SCAN+U single point, 2 runs (6 atoms, spin-polarised): 5 s (64 k-points) and 8 s (432 k-points) on 4 vCPUs (AMD EPYC).", "r²SCAN+U single point (95 atoms, 3×3×3 k-mesh, spin-polarised): 2.0 min on 16 vCPUs (AMD EPYC).", "Together these used 2.7 vCPU-hours.", "Its runs, timed or not, include those on the perfect crystal, but not any shared ones behind its element's energy."]}}